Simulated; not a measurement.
{"formula": "Sb2AsS2", "space_group": "C2/m", "property": "point defect", "of": {"defect": "As vacancy"}, "method": {"name": "HSE06 supercell at one k-point, with the atoms held where r²SCAN+rVV10 left them after a search in PBEsol, and corrected for its size", "program": "VASP 6.6.1, with our DFT code for the band gap and the permittivities, and pydefect 0.10.1 for the correction", "known_error": "This sort of defect wasn't checked systematically, but donors' levels deeper than 0.1 eV were 0.3 eV from measured ones on average, and anion vacancies' 0.5 eV."}, "notes": ["Charges from +3 to −1 were calculated, in a supercell of 50 atoms whose images lie 10.9 Å apart. There, at one mean-value k-point, away from Γ, VASP relaxed 14 defect structures with PBEsol, and then, with r²SCAN+rVV10, the best at each charge that the defect held. A relaxation stops, often at its first step in the second functional, once it is predicted to gain under 4 meV more in the first or 8 meV in the second, and that gain is counted. One that runs out of steps may have up to 50 meV left. The size correction (after Kumagai and Oba) uses a static permittivity of 15 to over 200 by axis.", "A shallow level's depth isn't the hybrid's own, since the model takes its mass and permittivity from the study in r²SCAN."], "caution": "The crystal's structure or ground state is in some doubt; see the notes after the results.", "structure": {"cell": {"a": 10.886, "b": 3.95, "c": 12.747, "beta": 116.44}, "sites": [["Sb", "4i", 0.0499, 0, 0.3301], ["Sb", "4i", 0.1909, 0, 0.1011], ["As", "4i", 0.3949, 0, 0.5117], ["S", "4i", 0.2037, 0, 0.7369], ["S", "4i", 0.3996, 0, 0.0747]], "relaxed_in": "r²SCAN+rVV10", "starting_structure": "a measured one from the Crystallography Open Database"}, "values": {"host_band_gap_eV": 0.64, "stable_charges": [1, 0], "transition_levels": [{"charges": "+1/0", "above_valence_band_eV": 0.64, "below_conduction_band_eV": 0.0, "kind": "shallow donor"}]}, "ground_state": {"method": "r²SCAN+rVV10", "program": "our DFT code", "energy_above_hull_meV_per_atom": 0, "magnetic_order": "none"}, "notes_on_the_results": {"notes": ["VASP then ran HSE06 on three of the defect's structures and on the perfect cell, with the atoms held. Those are the states that were stable in r²SCAN or might become so, and the hybrid hasn't tested any other charge. The valence-band top is the perfect cell's highest level, moved by r²SCAN's step from its k-point to the true top, and the gap of 0.6 eV is HSE06's by our DFT code. These values leave out spin–orbit coupling, which narrows the ground state's gap by 0.03 eV.", "As the Fermi level rises through the gap, the defect's charge goes from +1 to 0. (+1/0) is shallow: no deeper state of its electron was found, and a hydrogen-like model with a calculated band mass of 0.22 free-electron masses binds it by under 0.01 eV. No negative state was found to be stable in the gap (though the crossing (+1/−1) lies only 0.04 eV inside the conduction band).", "Counting from the valence-band top, the study from r²SCAN+rVV10's energies, in the same gap, has (+1/−1) at 0.52 eV.", "At a charge of +1, its nearest As (at first 2.43 Å away) moves about 0.1 Å inwards, and its 2 nearest Sb (at first 2.69 Å away) move by up to 0.6 Å outwards and 0.7 Å inwards.", "The remaining notes are on the crystal's structure and ground state.", "In r²SCAN+rVV10, a gap as narrow as this crystal's is often half the real one, or less."]}, "run_times": {"this_property": ["Our DFT code, r²SCAN single point, 2 runs (10 atoms): 4 s (36 k-points) and 11 s (180 k-points) on 4 vCPUs (AMD EPYC).", "Our DFT code, r²SCAN single point with band energies (10 atoms, 120 k-points, bands at 169 k-points): 8 s on 16 vCPUs (AMD EPYC).", "Our DFT code, r²SCAN single point with band energies, 4 runs (10 atoms): from 10 s (120 k-points, bands at 10 k-points) to 22 s (108 k-points, bands at 4 k-points) on 4 vCPUs, summing to 54 s.", "Our DFT code, HSE06 single point with band energies (10 atoms, 100 k-points, bands at 3 k-points): 41 min on 16 vCPUs (AMD EPYC).", "Our DFT code, r²SCAN DFPT Γ-point phonons, permittivity and Born charges with their ground state (10 atoms, 180 k-points, 288-point k-mesh for the field's response in a reduced basis): 28 min on 16 vCPUs (AMD EPYC).", "Our DFT code, r²SCAN DFPT Γ-point phonons with their ground state (10 atoms, 735 k-points): 35 min on 16 vCPUs (AMD EPYC).", "pydefect, finite-size charge corrections, 15 runs: 2 to 3 s each on 4 vCPUs (Intel Xeon), summing to 36 s.", "Its runs, timed or not, include those on the perfect crystal, and the semilocal search for the defect's structures."]}}